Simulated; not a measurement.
{"formula": "BaTe", "space_group": "Fm-3m", "property": "relaxed structure and ground state", "method": {"name": "AM05", "program": "VASP 6.6.1", "in_general": "The crystal is relaxed with density functional theory in VASP, a plane-wave PAW code, using AM05, a GGA functional, with spin. DFT starts from a learned potential's guess (PET-MAD or PET-OMat) where that lies near the starting structure, and from the starting structure too where the guess goes far. A few collinear magnetic orders are tried wherever a moment survives, and the relaxation keeps the starting symmetry unless such an order lowers it. All this is at 0 K, for perfectly ordered crystals, without zero-point energy, spin–orbit coupling, a Hubbard U or long-range dispersion forces. VASP gives the energies, forces and stresses, and our own optimiser moves the atoms and the cell, with the stress corrected for the finite cutoff.", "caveats": ["Spin–orbit coupling, which is left out, may narrow this gap. In our tests on 257 tellurides, pooled over methods from PBE and r²SCAN to hybrids and G₀W₀, it took 0.2 eV off the gap in the median, and up to 0.6."]}, "structure": {"cell": {"a": 6.986}, "sites": [["Ba", "4a", 0, 0, 0], ["Te", "4b", 0.5, 0.5, 0.5]], "relaxed_in": "AM05", "starting_structure": "a measured one from the Crystallography Open Database", "before_relaxation": {"space_group": "Fm-3m", "cell": {"a": 6.986}, "sites": [["Ba", "4a", 0, 0, 0], ["Te", "4b", 0.5, 0.5, 0.5]]}}, "values": {"volume_Å3_per_atom": 42.61, "density_g_per_cm3": 5.16, "formation_energy_eV_per_atom": -1.775, "band_gap_eV": 1.58, "least_direct_gap_eV": 1.93, "magnetic_order": "none"}, "measured": ["Measured at an unlisted temperature: a = 6.986 Å (Wyckoff, Crystal Structures, volume 1, 1963; COD 9008602). The relaxed volume is the same."], "notes_on_the_results": {"notes": ["Relaxed BaTe: space group Fm-3m, 2 atoms in the primitive cell, 42.61 Å³ per atom, 5.16 g/cm³", "Neighbours: Ba has 6 Te at 3.49 Å [BaTe₆ octahedron]. Te has 6 Ba at 3.49 Å.", "Formation energy: −1.775 eV per atom, from bcc Ba (space group Im-3m) and trigonal Te (space group P3_121).", "Magnetism: no moments survive from a start with parallel spins.", "Band gap (AM05): 1.58 eV, indirect, from Γ to X. The least direct gap is 1.93 eV, at X. Spin–orbit coupling, which is left out, may narrow this gap. In our tests on 257 tellurides, pooled over methods from PBE and r²SCAN to hybrids and G₀W₀, it took 0.2 eV off the gap in the median, and up to 0.6."]}, "run_times": {"this_calculation": ["VASP, AM05 single point (2 atoms, 4×4×4 k-mesh, spin-polarised, light settings): 12 s on 16 vCPUs (AMD EPYC).", "The learned potential PET-OMat, finite-difference Hessian to precondition DFT's relaxation, 2 runs (2 atoms): 6 to 7 s each on 4 vCPUs (AMD EPYC).", "VASP, AM05 relaxation, 2 runs (2 atoms, 3 steps): 19 s (4×4×4 k-mesh) and 59 s (6×6×6 k-mesh) on 16 vCPUs (AMD EPYC).", "VASP, AM05 single point with band energies (2 atoms, 5×5×5 k-mesh, bands at 65 k-points): 24 s on 16 vCPUs (AMD EPYC).", "Together these used 31 vCPU-minutes."]}}